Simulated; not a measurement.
{"series": "dissociative adsorption, as the reaction changes (crystal: Si; face: (001)-2×1; cover of the other sites: none; at facing atoms of two dimer rows (bare Si and bare Si))", "what_changes": "the reaction", "about": "These values are gathered from the members' own records, and the series may have further members that aren't given here. A pair of members is compared in the methods that have both. The methods disagree on it if two put it in opposite orders, each by more than any stated margin, and it's otherwise too close to tell if one is within that margin. Signs are counted likewise. A percentage is null where the mean size is within the margin. Agreement between methods doesn't show that they're right.", "quantities": [{"quantity": "the barrier from the lowest earlier minimum on the surface to the saddle, in eV", "methods_and_checks": ["Plane-wave PAW DFT on slabs in VASP 6.6.1, with no zero-point terms. A learned potential proposed the structures, r²SCAN+rVV10 converged them, and any other method is a single point on those. This sort of step missed our check against measurements. Against 3 measured activation energies of hydrides' and HCl's sticking on Si(001) and Ge(001), with zero-point terms added and the lowest of our mechanisms for each, r²SCAN+rVV10 was off by 0.33 eV on average (98% of their mean size), and too low in each. On the same structures the error was 0.26 eV (77%) in HSE06-D3(BJ), 0.21 eV (62%) in rev-vdW-DF2, 0.19 eV (57%) in RPBE. An apparent activation energy of sticking is only a rough measure of the saddle's energy from the gas. These checks, and any counts of repeated searches, are from calculations in our DFT code, another code. On our DFT code's structures for 81 cases, VASP's barriers and energies differed from that code's by a mean 0.016 eV in r²SCAN+rVV10 (1.4% of their mean size), by 0.009 eV or less in HSE06-D3(BJ) and RPBE (under 1%), and by 0.031 eV in rev-vdW-DF2 (3%). In the 38 quickest of 64 cases that were repeated whole, r²SCAN+rVV10's values differed by a median 0.013 eV (1%). But three of those searches ended with another path or site, and had values up to fourfold, or 1.5 eV, apart. RPBE has no dispersion term, so can put a state that dispersion binds, as it does a large adsorbed molecule, far too high. The methods' agreement is therefore also counted without it."], "members": [{"member": "AsH₂C(CH₃)₃(g) → AsHC(CH₃)₃* + H*", "note": "A path with no barrier was found."}, {"member": "GeH₃SiH₃(g) → GeH₂SiH₃* + H*", "note": "A path with no barrier was found."}, {"member": "Ge₂H₆(g) → Ge₂H₅* + H*", "note": "A path with no barrier was found."}, {"member": "H₂O(g) → OH* + H*", "note": "Its own record lists a doubt.", "r²SCAN+rVV10": 0.81, "HSE06-D3(BJ)": 0.96, "rev-vdW-DF2": 0.68, "RPBE": 0.79}, {"member": "NH₃(g) → NH₂* + H*", "note": "Its own record lists a doubt.", "r²SCAN+rVV10": 1.24, "HSE06-D3(BJ)": 1.42, "rev-vdW-DF2": 1.11, "RPBE": 1.2}, {"member": "SbH₃(g) → SbH₂* + H*", "note": "A path with no barrier was found."}, {"member": "SiHCl₃(g) → SiCl₃* + H*", "note": "Its own record lists a doubt. In one of its states a bare dimer is flat, and the methods disagree on what that costs.", "r²SCAN+rVV10": 0.82, "HSE06-D3(BJ)": 0.91, "rev-vdW-DF2": 0.87, "RPBE": 1.14}, {"member": "SiH₃Cl(g) → SiH₂Cl* + H*", "note": "Its own record lists a doubt.", "r²SCAN+rVV10": 0.1, "HSE06-D3(BJ)": 0.11, "rev-vdW-DF2": 0.14, "RPBE": 0.13}, {"member": "Si₃H₈(g) → SiH(SiH₃)₂* + H*", "note": "A path with no barrier was found."}, {"member": "SnH₄(g) → SnH₃* + H*", "note": "No path was found."}], "agreement": {"margin": 0.03, "all methods but RPBE": {"on_each_member's_sign": {"agree": 4, "disagree": 0}, "on_each_pair's_order": {"agree": 5, "disagree": 1}}, "all methods": {"on_each_member's_sign": {"agree": 4, "disagree": 0}, "on_each_pair's_order": {"agree": 5, "disagree": 1}}, "HSE06-D3(BJ) against r²SCAN+rVV10": {"on_each_member's_sign": {"agree": 4, "disagree": 0}, "on_each_pair's_order": {"agree": 5, "disagree": 0, "too_close_to_tell": 1}, "mean_difference": 0.107, "mean_absolute_difference_as_percent_of_the_mean_size": 14.5, "mean_absolute_difference_in_changes_between_members_as_percent_of_their_mean_size": 16.6}, "rev-vdW-DF2 against r²SCAN+rVV10": {"on_each_member's_sign": {"agree": 4, "disagree": 0}, "on_each_pair's_order": {"agree": 5, "disagree": 0, "too_close_to_tell": 1}, "mean_difference": -0.0425, "mean_absolute_difference_as_percent_of_the_mean_size": 11.8, "mean_absolute_difference_in_changes_between_members_as_percent_of_their_mean_size": 20.7}, "RPBE against r²SCAN+rVV10": {"on_each_member's_sign": {"agree": 4, "disagree": 0}, "on_each_pair's_order": {"agree": 5, "disagree": 0, "too_close_to_tell": 1}, "mean_difference": 0.0725, "mean_absolute_difference_as_percent_of_the_mean_size": 13.8, "mean_absolute_difference_in_changes_between_members_as_percent_of_their_mean_size": 32.9}}}, {"quantity": "the largest rise on the whole way from the reactants to the products, any desorption included, in eV", "methods_and_checks": ["Plane-wave PAW DFT on slabs in VASP 6.6.1, with no zero-point terms. A learned potential proposed the structures, r²SCAN+rVV10 converged them, and any other method is a single point on those. This sort of step missed our check against measurements. Against 3 measured activation energies of hydrides' and HCl's sticking on Si(001) and Ge(001), with zero-point terms added and the lowest of our mechanisms for each, r²SCAN+rVV10 was off by 0.33 eV on average (98% of their mean size), and too low in each. On the same structures the error was 0.26 eV (77%) in HSE06-D3(BJ), 0.21 eV (62%) in rev-vdW-DF2, 0.19 eV (57%) in RPBE. An apparent activation energy of sticking is only a rough measure of the saddle's energy from the gas. These checks, and any counts of repeated searches, are from calculations in our DFT code, another code. On our DFT code's structures for 81 cases, VASP's barriers and energies differed from that code's by a mean 0.016 eV in r²SCAN+rVV10 (1.4% of their mean size), by 0.009 eV or less in HSE06-D3(BJ) and RPBE (under 1%), and by 0.031 eV in rev-vdW-DF2 (3%). In the 38 quickest of 64 cases that were repeated whole, r²SCAN+rVV10's values differed by a median 0.013 eV (1%). But three of those searches ended with another path or site, and had values up to fourfold, or 1.5 eV, apart. RPBE has no dispersion term, so can put a state that dispersion binds, as it does a large adsorbed molecule, far too high. The methods' agreement is therefore also counted without it."], "members": [{"member": "AsH₂C(CH₃)₃(g) → AsHC(CH₃)₃* + H*", "note": "A path with no barrier was found. The rise from the adsorbed complex is unknown."}, {"member": "GeH₃SiH₃(g) → GeH₂SiH₃* + H*", "note": "A path with no barrier was found. The rise from the adsorbed complex is unknown."}, {"member": "Ge₂H₆(g) → Ge₂H₅* + H*", "note": "A path with no barrier was found. The rise from the adsorbed complex is unknown."}, {"member": "H₂O(g) → OH* + H*", "note": "Its own record lists a doubt.", "r²SCAN+rVV10": 0.81, "HSE06-D3(BJ)": 0.96, "rev-vdW-DF2": 0.68, "RPBE": 0.79}, {"member": "NH₃(g) → NH₂* + H*", "note": "Its own record lists a doubt.", "r²SCAN+rVV10": 1.24, "HSE06-D3(BJ)": 1.42, "rev-vdW-DF2": 1.11, "RPBE": 1.2}, {"member": "SbH₃(g) → SbH₂* + H*", "note": "No saddle was found. Its own record lists a doubt.", "r²SCAN+rVV10": 0.0}, {"member": "SiHCl₃(g) → SiCl₃* + H*", "note": "Its own record lists a doubt. In one of its states a bare dimer is flat, and the methods disagree on what that costs.", "r²SCAN+rVV10": 0.82, "HSE06-D3(BJ)": 0.91, "rev-vdW-DF2": 0.87, "RPBE": 1.33}, {"member": "SiH₃Cl(g) → SiH₂Cl* + H*", "note": "Its own record lists a doubt.", "r²SCAN+rVV10": 0.1, "HSE06-D3(BJ)": 0.11, "rev-vdW-DF2": 0.14, "RPBE": 0.31}, {"member": "Si₃H₈(g) → SiH(SiH₃)₂* + H*", "note": "A path with no barrier was found. The rise from the adsorbed complex is unknown."}, {"member": "SnH₄(g) → SnH₃* + H*", "note": "No path was found."}], "agreement": {"margin": 0.03, "all methods but RPBE": {"on_each_member's_sign": {"agree": 4, "disagree": 0}, "on_each_pair's_order": {"agree": 5, "disagree": 1}}, "all methods": {"on_each_member's_sign": {"agree": 4, "disagree": 0}, "on_each_pair's_order": {"agree": 4, "disagree": 2}}, "HSE06-D3(BJ) against r²SCAN+rVV10": {"on_each_member's_sign": {"agree": 4, "disagree": 0}, "on_each_pair's_order": {"agree": 5, "disagree": 0, "too_close_to_tell": 1}, "mean_difference": 0.107, "mean_absolute_difference_as_percent_of_the_mean_size": 14.5, "mean_absolute_difference_in_changes_between_members_as_percent_of_their_mean_size": 16.6}, "rev-vdW-DF2 against r²SCAN+rVV10": {"on_each_member's_sign": {"agree": 4, "disagree": 0}, "on_each_pair's_order": {"agree": 5, "disagree": 0, "too_close_to_tell": 1}, "mean_difference": -0.0425, "mean_absolute_difference_as_percent_of_the_mean_size": 11.8, "mean_absolute_difference_in_changes_between_members_as_percent_of_their_mean_size": 20.7}, "RPBE against r²SCAN+rVV10": {"on_each_member's_sign": {"agree": 4, "disagree": 0}, "on_each_pair's_order": {"agree": 4, "disagree": 1, "too_close_to_tell": 1}, "mean_difference": 0.165, "mean_absolute_difference_as_percent_of_the_mean_size": 26.3, "mean_absolute_difference_in_changes_between_members_as_percent_of_their_mean_size": 54.8}}}, {"quantity": "the saddle's energy from the gas, in eV", "methods_and_checks": ["Plane-wave PAW DFT on slabs in VASP 6.6.1, with no zero-point terms. A learned potential proposed the structures, r²SCAN+rVV10 converged them, and any other method is a single point on those. This sort of step missed our check against measurements. Against 3 measured activation energies of hydrides' and HCl's sticking on Si(001) and Ge(001), with zero-point terms added and the lowest of our mechanisms for each, r²SCAN+rVV10 was off by 0.33 eV on average (98% of their mean size), and too low in each. On the same structures the error was 0.26 eV (77%) in HSE06-D3(BJ), 0.21 eV (62%) in rev-vdW-DF2, 0.19 eV (57%) in RPBE. An apparent activation energy of sticking is only a rough measure of the saddle's energy from the gas. These checks, and any counts of repeated searches, are from calculations in our DFT code, another code. On our DFT code's structures for 81 cases, VASP's barriers and energies differed from that code's by a mean 0.016 eV in r²SCAN+rVV10 (1.4% of their mean size), by 0.009 eV or less in HSE06-D3(BJ) and RPBE (under 1%), and by 0.031 eV in rev-vdW-DF2 (3%). In the 38 quickest of 64 cases that were repeated whole, r²SCAN+rVV10's values differed by a median 0.013 eV (1%). But three of those searches ended with another path or site, and had values up to fourfold, or 1.5 eV, apart. RPBE has no dispersion term, so can put a state that dispersion binds, as it does a large adsorbed molecule, far too high. The methods' agreement is therefore also counted without it."], "members": [{"member": "AsH₂C(CH₃)₃(g) → AsHC(CH₃)₃* + H*", "note": "A path with no barrier was found."}, {"member": "GeH₃SiH₃(g) → GeH₂SiH₃* + H*", "note": "A path with no barrier was found."}, {"member": "Ge₂H₆(g) → Ge₂H₅* + H*", "note": "A path with no barrier was found."}, {"member": "H₂O(g) → OH* + H*", "note": "Its own record lists a doubt.", "r²SCAN+rVV10": -0.14, "HSE06-D3(BJ)": 0.06, "rev-vdW-DF2": -0.13, "RPBE": 0.34}, {"member": "NH₃(g) → NH₂* + H*", "note": "Its own record lists a doubt.", "r²SCAN+rVV10": -0.42, "HSE06-D3(BJ)": -0.25, "rev-vdW-DF2": -0.39, "RPBE": 0.11}, {"member": "SbH₃(g) → SbH₂* + H*", "note": "A path with no barrier was found."}, {"member": "SiHCl₃(g) → SiCl₃* + H*", "note": "Its own record lists a doubt. In one of its states a bare dimer is flat, and the methods disagree on what that costs.", "r²SCAN+rVV10": 0.39, "HSE06-D3(BJ)": 0.31, "rev-vdW-DF2": 0.41, "RPBE": 1.33}, {"member": "SiH₃Cl(g) → SiH₂Cl* + H*", "note": "Its own record lists a doubt.", "r²SCAN+rVV10": -0.42, "HSE06-D3(BJ)": -0.56, "rev-vdW-DF2": -0.39, "RPBE": 0.31}, {"member": "Si₃H₈(g) → SiH(SiH₃)₂* + H*", "note": "A path with no barrier was found."}, {"member": "SnH₄(g) → SnH₃* + H*", "note": "No path was found."}], "agreement": {"margin": 0.03, "all methods but RPBE": {"on_each_member's_sign": {"agree": 3, "disagree": 1}, "on_each_pair's_order": {"agree": 5, "disagree": 0, "too_close_to_tell": 1}}, "all methods": {"on_each_member's_sign": {"agree": 1, "disagree": 3}, "on_each_pair's_order": {"agree": 4, "disagree": 1, "too_close_to_tell": 1}}, "HSE06-D3(BJ) against r²SCAN+rVV10": {"on_each_member's_sign": {"agree": 3, "disagree": 1}, "on_each_pair's_order": {"agree": 5, "disagree": 0, "too_close_to_tell": 1}, "mean_difference": 0.0375, "mean_absolute_difference_as_percent_of_the_mean_size": 43.1, "mean_absolute_difference_in_changes_between_members_as_percent_of_their_mean_size": 46.9}, "rev-vdW-DF2 against r²SCAN+rVV10": {"on_each_member's_sign": {"agree": 4, "disagree": 0}, "on_each_pair's_order": {"agree": 5, "disagree": 0, "too_close_to_tell": 1}, "mean_difference": 0.0225, "mean_absolute_difference_as_percent_of_the_mean_size": 6.6, "mean_absolute_difference_in_changes_between_members_as_percent_of_their_mean_size": 2.6}, "RPBE against r²SCAN+rVV10": {"on_each_member's_sign": {"agree": 1, "disagree": 3}, "on_each_pair's_order": {"agree": 4, "disagree": 0, "too_close_to_tell": 2}, "mean_difference": 0.67, "mean_absolute_difference_as_percent_of_the_mean_size": 195.6, "mean_absolute_difference_in_changes_between_members_as_percent_of_their_mean_size": 58.3}}}, {"quantity": "the adsorption energy, in eV", "methods_and_checks": ["Plane-wave PAW DFT on slabs in VASP 6.6.1, with no zero-point terms. A learned potential proposed the structures, r²SCAN+rVV10 converged them, and any other method is a single point on those. This sort of step missed our check against measurements. Against 3 measured activation energies of hydrides' and HCl's sticking on Si(001) and Ge(001), with zero-point terms added and the lowest of our mechanisms for each, r²SCAN+rVV10 was off by 0.33 eV on average (98% of their mean size), and too low in each. On the same structures the error was 0.26 eV (77%) in HSE06-D3(BJ), 0.21 eV (62%) in rev-vdW-DF2, 0.19 eV (57%) in RPBE. An apparent activation energy of sticking is only a rough measure of the saddle's energy from the gas. These checks, and any counts of repeated searches, are from calculations in our DFT code, another code. On our DFT code's structures for 81 cases, VASP's barriers and energies differed from that code's by a mean 0.016 eV in r²SCAN+rVV10 (1.4% of their mean size), by 0.009 eV or less in HSE06-D3(BJ) and RPBE (under 1%), and by 0.031 eV in rev-vdW-DF2 (3%). In the 38 quickest of 64 cases that were repeated whole, r²SCAN+rVV10's values differed by a median 0.013 eV (1%). But three of those searches ended with another path or site, and had values up to fourfold, or 1.5 eV, apart. RPBE has no dispersion term, so can put a state that dispersion binds, as it does a large adsorbed molecule, far too high. The methods' agreement is therefore also counted without it."], "members": [{"member": "AsH₂C(CH₃)₃(g) → AsHC(CH₃)₃* + H*", "note": "Its own record lists a doubt.", "r²SCAN+rVV10": -1.52, "HSE06-D3(BJ)": -1.76, "rev-vdW-DF2": -1.36, "RPBE": -0.57}, {"member": "GeH₃SiH₃(g) → GeH₂SiH₃* + H*", "note": "Its own record lists a doubt.", "r²SCAN+rVV10": -0.74, "HSE06-D3(BJ)": -0.91, "rev-vdW-DF2": -0.71, "RPBE": 0.06}, {"member": "Ge₂H₆(g) → Ge₂H₅* + H*", "note": "Its own record lists a doubt.", "r²SCAN+rVV10": -0.71, "HSE06-D3(BJ)": -0.91, "rev-vdW-DF2": -0.69, "RPBE": 0.15}, {"member": "H₂O(g) → OH* + H*", "note": "Its own record lists a doubt.", "r²SCAN+rVV10": -0.95, "HSE06-D3(BJ)": -0.89, "rev-vdW-DF2": -0.81, "RPBE": -0.45}, {"member": "NH₃(g) → NH₂* + H*", "note": "Its own record lists a doubt.", "r²SCAN+rVV10": -1.67, "HSE06-D3(BJ)": -1.66, "rev-vdW-DF2": -1.5, "RPBE": -1.09}, {"member": "SiHCl₃(g) → SiCl₃* + H*", "note": "Its own record lists a doubt. In one of its states a bare dimer is flat, and the methods disagree on what that costs.", "r²SCAN+rVV10": -0.43, "HSE06-D3(BJ)": -0.6, "rev-vdW-DF2": -0.46, "RPBE": 0.19}, {"member": "SiH₃Cl(g) → SiH₂Cl* + H*", "note": "Its own record lists a doubt.", "r²SCAN+rVV10": -0.52, "HSE06-D3(BJ)": -0.67, "rev-vdW-DF2": -0.53, "RPBE": 0.18}, {"member": "Si₃H₈(g) → SiH(SiH₃)₂* + H*", "note": "Its own record lists a doubt.", "r²SCAN+rVV10": -0.8, "HSE06-D3(BJ)": -1.04, "rev-vdW-DF2": -0.84, "RPBE": 0.18}, {"member": "SnH₄(g) → SnH₃* + H*", "note": "Its own record lists a doubt.", "r²SCAN+rVV10": -0.75, "HSE06-D3(BJ)": -0.88, "rev-vdW-DF2": -0.7, "RPBE": -0.08}], "agreement": {"margin": 0.03, "all methods but RPBE": {"on_each_member's_sign": {"agree": 9, "disagree": 0}, "on_each_pair's_order": {"agree": 28, "disagree": 2, "too_close_to_tell": 6}}, "all methods": {"on_each_member's_sign": {"agree": 4, "disagree": 5}, "on_each_pair's_order": {"agree": 21, "disagree": 4, "too_close_to_tell": 11}}, "HSE06-D3(BJ) against r²SCAN+rVV10": {"on_each_member's_sign": {"agree": 9, "disagree": 0}, "on_each_pair's_order": {"agree": 28, "disagree": 2, "too_close_to_tell": 6}, "mean_difference": -0.137, "mean_absolute_difference_as_percent_of_the_mean_size": 16.9, "mean_absolute_difference_in_changes_between_members_as_percent_of_their_mean_size": 24.8}, "rev-vdW-DF2 against r²SCAN+rVV10": {"on_each_member's_sign": {"agree": 9, "disagree": 0}, "on_each_pair's_order": {"agree": 32, "disagree": 0, "too_close_to_tell": 4}, "mean_difference": 0.0544, "mean_absolute_difference_as_percent_of_the_mean_size": 8.0, "mean_absolute_difference_in_changes_between_members_as_percent_of_their_mean_size": 20.5}, "RPBE against r²SCAN+rVV10": {"on_each_member's_sign": {"agree": 4, "disagree": 5}, "on_each_pair's_order": {"agree": 27, "disagree": 2, "too_close_to_tell": 7}, "mean_difference": 0.74, "mean_absolute_difference_as_percent_of_the_mean_size": 82.3, "mean_absolute_difference_in_changes_between_members_as_percent_of_their_mean_size": 42.8}}}, {"quantity": "the reaction energy, in eV", "methods_and_checks": ["Plane-wave PAW DFT on slabs in VASP 6.6.1, with no zero-point terms. A learned potential proposed the structures, r²SCAN+rVV10 converged them, and any other method is a single point on those. This sort of step missed our check against measurements. Against 3 measured activation energies of hydrides' and HCl's sticking on Si(001) and Ge(001), with zero-point terms added and the lowest of our mechanisms for each, r²SCAN+rVV10 was off by 0.33 eV on average (98% of their mean size), and too low in each. On the same structures the error was 0.26 eV (77%) in HSE06-D3(BJ), 0.21 eV (62%) in rev-vdW-DF2, 0.19 eV (57%) in RPBE. An apparent activation energy of sticking is only a rough measure of the saddle's energy from the gas. These checks, and any counts of repeated searches, are from calculations in our DFT code, another code. On our DFT code's structures for 81 cases, VASP's barriers and energies differed from that code's by a mean 0.016 eV in r²SCAN+rVV10 (1.4% of their mean size), by 0.009 eV or less in HSE06-D3(BJ) and RPBE (under 1%), and by 0.031 eV in rev-vdW-DF2 (3%). In the 38 quickest of 64 cases that were repeated whole, r²SCAN+rVV10's values differed by a median 0.013 eV (1%). But three of those searches ended with another path or site, and had values up to fourfold, or 1.5 eV, apart. RPBE has no dispersion term, so can put a state that dispersion binds, as it does a large adsorbed molecule, far too high. The methods' agreement is therefore also counted without it."], "members": [{"member": "AsH₂C(CH₃)₃(g) → AsHC(CH₃)₃* + H*", "note": "Its own record lists a doubt.", "r²SCAN+rVV10": -2.54, "HSE06-D3(BJ)": -2.59, "rev-vdW-DF2": -2.09, "RPBE": -1.28}, {"member": "GeH₃SiH₃(g) → GeH₂SiH₃* + H*", "note": "Its own record lists a doubt.", "r²SCAN+rVV10": -2.51, "HSE06-D3(BJ)": -2.57, "rev-vdW-DF2": -2.07, "RPBE": -1.38}, {"member": "Ge₂H₆(g) → Ge₂H₅* + H*", "note": "Its own record lists a doubt.", "r²SCAN+rVV10": -2.63, "HSE06-D3(BJ)": -2.67, "rev-vdW-DF2": -2.16, "RPBE": -1.48}, {"member": "H₂O(g) → OH* + H*", "note": "Its own record lists a doubt.", "r²SCAN+rVV10": -2.57, "HSE06-D3(BJ)": -2.33, "rev-vdW-DF2": -2.04, "RPBE": -1.73}, {"member": "NH₃(g) → NH₂* + H*", "note": "Its own record lists a doubt.", "r²SCAN+rVV10": -2.24, "HSE06-D3(BJ)": -2.06, "rev-vdW-DF2": -1.75, "RPBE": -1.38}, {"member": "SbH₃(g) → SbH₂* + H*", "note": "Its own record lists a doubt.", "r²SCAN+rVV10": -2.49, "HSE06-D3(BJ)": -2.55, "rev-vdW-DF2": -2.05, "RPBE": -1.6}, {"member": "SiHCl₃(g) → SiCl₃* + H*", "note": "Its own record lists a doubt. In one of its states a bare dimer is flat, and the methods disagree on what that costs.", "r²SCAN+rVV10": -2.31, "HSE06-D3(BJ)": -2.41, "rev-vdW-DF2": -1.93, "RPBE": -1.13}, {"member": "SiH₃Cl(g) → SiH₂Cl* + H*", "note": "Its own record lists a doubt.", "r²SCAN+rVV10": -2.14, "HSE06-D3(BJ)": -2.18, "rev-vdW-DF2": -1.72, "RPBE": -1.15}, {"member": "Si₃H₈(g) → SiH(SiH₃)₂* + H*", "note": "Its own record lists a doubt. In RPBE another of its products lies lower.", "r²SCAN+rVV10": -2.55, "HSE06-D3(BJ)": -2.71, "rev-vdW-DF2": -2.16, "RPBE": -1.13}, {"member": "SnH₄(g) → SnH₃* + H*", "note": "Its own record lists a doubt.", "r²SCAN+rVV10": -2.41, "HSE06-D3(BJ)": -2.44, "rev-vdW-DF2": -1.96, "RPBE": -1.52}], "agreement": {"margin": 0.03, "all methods but RPBE": {"on_each_member's_sign": {"agree": 10, "disagree": 0}, "on_each_pair's_order": {"agree": 33, "disagree": 6, "too_close_to_tell": 6}}, "all methods": {"on_each_member's_sign": {"agree": 10, "disagree": 0}, "on_each_pair's_order": {"agree": 17, "disagree": 21, "too_close_to_tell": 7}}, "HSE06-D3(BJ) against r²SCAN+rVV10": {"on_each_member's_sign": {"agree": 10, "disagree": 0}, "on_each_pair's_order": {"agree": 33, "disagree": 6, "too_close_to_tell": 6}, "mean_difference": -0.012, "mean_absolute_difference_as_percent_of_the_mean_size": 3.9, "mean_absolute_difference_in_changes_between_members_as_percent_of_their_mean_size": 69.4}, "rev-vdW-DF2 against r²SCAN+rVV10": {"on_each_member's_sign": {"agree": 10, "disagree": 0}, "on_each_pair's_order": {"agree": 35, "disagree": 0, "too_close_to_tell": 10}, "mean_difference": 0.446, "mean_absolute_difference_as_percent_of_the_mean_size": 18.3, "mean_absolute_difference_in_changes_between_members_as_percent_of_their_mean_size": 28.1}, "RPBE against r²SCAN+rVV10": {"on_each_member's_sign": {"agree": 10, "disagree": 0}, "on_each_pair's_order": {"agree": 24, "disagree": 12, "too_close_to_tell": 9}, "mean_difference": 1.06, "mean_absolute_difference_as_percent_of_the_mean_size": 43.5, "mean_absolute_difference_in_changes_between_members_as_percent_of_their_mean_size": 124.7}}}]}